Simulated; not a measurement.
{"formula": "LuAg2", "space_group": "I4/mmm", "property": "relaxed structure and ground state", "method": {"name": "vdW-DF2", "program": "VASP 6.6.1", "in_general": "The crystal is relaxed with density functional theory in VASP, a plane-wave PAW code, using vdW-DF2, a nonlocal van der Waals functional, with spin. DFT starts from a learned potential's guess (PET-MAD or PET-OMat) where that lies near the starting structure, and from the starting structure too where the guess goes far. A few collinear magnetic orders are tried wherever a moment survives, and the relaxation keeps the starting symmetry unless such an order lowers it. All this is at 0 K, for perfectly ordered crystals, without zero-point energy, spin–orbit coupling or a Hubbard U. VASP gives the energies, forces and stresses, and our own optimiser moves the atoms and the cell, with the stress corrected for the finite cutoff."}, "values": {"volume_Å3_per_atom": 22.6, "density_g_per_cm3": 9.57, "formation_energy_eV_per_atom": -0.326, "band_gap_eV": 0.0, "magnetic_order": "none"}, "structure": {"cell": {"a": 3.8, "c": 9.389}, "sites": [["Lu", "2a", 0, 0, 0], ["Ag", "4e", 0, 0, 0.3341]], "relaxed_in": "vdW-DF2", "starting_structure": "a calculated one from the Materials Project", "before_relaxation": {"space_group": "I4/mmm", "cell": {"a": 3.638, "c": 9.055}, "sites": [["Lu", "2a", 0, 0, 0], ["Ag", "4e", 0, 0, 0.3316]]}}, "notes_on_the_results": {"notes": ["Relaxed LuAg₂: space group I4/mmm, 3 atoms in the primitive cell, 22.60 Å³ per atom, 9.57 g/cm³", "Neighbours: Lu has 10 Ag (8 at 3.11 and 2 at 3.14 Å). Ag has 5 Lu (4 at 3.11 and 1 at 3.14 Å) and 5 Ag (1 at 3.11 and 4 at 3.12 Å). The shortest Lu–Lu distance is 3.80 Å.", "Formation energy: −0.326 eV per atom, from hcp Lu (space group P6_3/mmc) and fcc Ag (space group Fm-3m).", "Magnetism: no moments. No lower state came from starting with parallel spins.", "Band gap (vdW-DF2): none, so it is a metal. The density of states at the Fermi level, averaged over about 0.1 eV, is 0.39 per eV per atom."]}, "run_times": {"this_calculation": ["VASP, vdW-DF2 single point, 3 runs (3 atoms, light settings): from 21 s (400 k-points) to 44 s (75 k-points, spin-polarised) on 16 vCPUs, summing to 1.7 min.", "The learned potential PET-OMat, finite-difference Hessian to precondition DFT's relaxation, 2 runs (3 atoms): 8 to 9 s each on 4 vCPUs (Intel Xeon).", "VASP, vdW-DF2 relaxation, 2 runs (3 atoms, 4 steps): 1.7 min (288 k-points) and 5.7 min (1,600 k-points) on 16 vCPUs (AMD EPYC).", "VASP, vdW-DF2 single point with band energies (3 atoms, 600 k-points, bands at 153 k-points): 84 s on 16 vCPUs (AMD EPYC).", "Together these used 2.8 vCPU-hours."]}}